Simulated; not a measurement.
{"formula": "GaSe", "space_group": "C2/m", "property": "point defect", "of": {"defect": "Cl on Se's site", "site": ["Se", "4i", 0.0441, 0, 0.3296]}, "method": {"name": "r²SCAN+rVV10 supercell at one k-point, searched from several starting structures in PBEsol, corrected for its size, and set against HSE06's band edges", "program": "VASP 6.6.1, with our DFT code for the band edges and the permittivity, and pydefect 0.10.1 for the correction"}, "notes": ["Charges from +1 to −3 were calculated, in a supercell of 48 atoms whose images lie 10.0 Å apart. There, at one mean-value k-point, away from Γ, VASP relaxed 23 defect structures with PBEsol, and then, with r²SCAN+rVV10, the best at each charge that the defect held. A relaxation stops, often at its first step in the second functional, once it is predicted to gain under 4 meV more in the first or 8 meV in the second, and that gain is counted. One that runs out of steps may have up to 50 meV left. The size correction (after Kumagai and Oba) uses a static permittivity of 6.2 to 11.2 by axis. Of three sites it is on the one that is lowest at a charge of +1, by 0.06 and 0.14 eV in PBEsol. Its other charges were started only there, and on another site its levels may differ.", "The remaining notes are on the crystal's structure and ground state.", "The gap in r²SCAN+rVV10 is typically 20 to 30% too narrow, by our tests."], "caution": "Some of these results are doubtful; see the notes after them.", "values": {"host_band_gap_eV": 2.15, "stable_charges": [1, -1], "transition_levels": [{"charges": "+1/-1", "above_valence_band_eV": 1.52, "below_conduction_band_eV": 0.64}], "formation_energy_with_fermi_level_at_valence_band_top_eV": {"+1": -0.19, "0": 1.46, "-1": 2.85, "-2": 5.38, "-3": 7.42}, "formation_energy_with_fermi_level_in_mid_gap_eV": 0.89, "growth_for_these_energies": {"favours_the_defect": "most", "chemical_potentials_from_elements_at_0_K_eV": {"Cl": -1.9, "Se": -1.32}, "in_equilibrium_with": ["elemental Ga", "solid Ga₃Se₃Cl (structure by analogy)"]}, "capture_of_a_carrier": {"charge_before": -1, "captures": "hole", "zero_phonon_line_eV": 1.38, "relaxation_energy_eV": 0.85, "mean_phonon_energy_meV": 15, "huang_rhys_factor": 57.6, "classical_barrier_to_nonradiative_capture_eV": 0.08, "emission_peak_if_radiative_eV": 0.53, "emission_width_at_300_K_eV": 0.5}}, "structure": {"cell": {"a": 16.601, "b": 3.757, "c": 9.818, "beta": 104.74}, "sites": [["Ga", "4i", 0.0665, 0, 0.0876], ["Ga", "4i", 0.2539, 0, 0.699], ["Ga", "4i", 0.3623, 0, 0.5754], ["Se", "4i", 0.0441, 0, 0.3296], ["Se", "4i", 0.3438, 0, 0.3202], ["Se", "4i", 0.3423, 0, 0.9418]], "relaxed_in": "r²SCAN+rVV10", "starting_structure": "a calculated one from the Alexandria database"}, "ground_state": {"method": "r²SCAN+rVV10", "program": "our DFT code", "energy_above_hull_meV_per_atom": 17, "magnetic_order": "none"}, "notes_on_the_results": {"notes": ["Aligned by the mean electrostatic potential, HSE06's valence-band top lies 0.21 eV below r²SCAN+rVV10's, and its conduction-band bottom 0.27 eV above r²SCAN+rVV10's, whose gap is 1.68 eV with the supercell's settings. Unless it is said below, a deep level stays put while those edges move, so its depth changes by that edge's shift.", "The level (+1/−1) takes more than one electron at once (negative U), and there the charge 0 lies 0.13 eV higher.", "At a charge of +1, it has 3 Ga at 2.54 Å, where Se had 3 Ga at 2.46 to 2.50 Å, and lies 0.3 Å off the site. At a charge of −1, it has 1 Ga at 2.29 Å, where Se had 3 Ga at 2.46 to 2.50 Å (of which 2 Ga are now 2.84 to 3.16 Å away), and lies 1.0 Å off the site.", "At a charge of −3 it or the atoms near it can rearrange, but the best such structure that was found misses being stable by 0.27 eV where it comes nearest: it has 1 Ga at 2.24 Å, where Se had 3 Ga at 2.46 to 2.50 Å (of which 2 Ga are now 3.46 to 3.56 Å away), and lies 1.2 Å off the site, and one Ga atom has moved 1.7 Å towards the defect's site.", "At a charge of −1 the defect can capture a hole from the valence-band top, which frees 1.38 eV. The atoms then move, by 10.8 amu^½ Å in mass-weighted distance, and give 0.85 eV to phonons, so the emission peaks at 0.53 eV. Of that relaxation, 0.06 eV is the correction for the cell's size, mostly for the ions' polarisation beyond it. The motion and its forces are only those within the cell. By the forces that set off that motion, the phonons' mean energy is 15 meV, and so the Huang–Rhys factor is 58. That makes the band 0.26 eV wide at half its height in the cold, and 0.50 eV at 300 K. The two states' parabolas cross 0.08 eV up, which is the classical barrier to capture without light. Any error in HSE06's gap passes into these energies. This capture is at the level (0/−1), 1.38 eV above the valence-band top and 0.77 eV below the conduction-band bottom. That isn't among the levels above, since the state at a charge of 0 misses being stable by 0.13 eV where it comes nearest. In that state, with one unpaired electron and 43% of the atoms' spin on one Ga, it has 2 Ga at 2.42 Å, where Se had 3 Ga at 2.46 to 2.50 Å (of which 1 Ga is now 3.13 Å away), and lies 0.6 Å off the site. Stiff modes rule the phonons' mean energy, so the Huang–Rhys factor is a lower bound. In our tests in GaN, this method's emission peaks were 0.15 to 0.9 eV too low.", "Cl₂ is taken as no richer than at 1000 K and 1 bar, and all else is at 0 K. With the Fermi level less than 0.19 eV above the valence-band top its energy is below zero, so it would form until it had pushed the Fermi level back.", "The size correction reaches 1.7 eV, so the energy at a charge of −3 is less sure. Only the nearest neighbours are listed, so longer bonds may be left out.", "The remaining notes are on the crystal's structure and ground state.", "The crystal lies 17 meV per atom above another structure of this formula, a measured one (COD 2105478) in space group P-6m2."], "on_the_method": {"known_error": "Twenty donors' levels were 0.15 eV from measured ones on average, but the seven deeper than 0.1 eV were 0.4 off and the worst 1.4; formation energies were 0.5 eV off for Schottky and Frenkel pairs, nearly all in halides, and a like calculation of neutral oxygen vacancies was 0.8 eV off."}}, "run_times": {"this_property": ["Our DFT code, r²SCAN single point, 2 runs (12 atoms): 20 s (36 k-points) and 36 s (144 k-points) on 4 vCPUs (AMD EPYC).", "Our DFT code, r²SCAN single point with band energies (12 atoms, 36 k-points, bands at 61 k-points): 8 s on 16 vCPUs (AMD EPYC).", "Our DFT code, r²SCAN single point with band energies (12 atoms, 36 k-points, bands at 5 k-points): 16 s on 4 vCPUs (AMD EPYC).", "Our DFT code, HSE06 single point with band energies (12 atoms, 36 k-points, bands at 3 k-points): 1.9 min on 16 vCPUs (Intel Xeon).", "Our DFT code, r²SCAN single point with band energies (12 atoms, 60 k-points, bands at 4 k-points): 12 s on 4 vCPUs (Intel Xeon).", "Our DFT code, r²SCAN DFPT Γ-point phonons, permittivity and Born charges with their ground state (12 atoms, 60 k-points, further k-points of its own for the field's response): 95 s on 16 vCPUs (Intel Xeon).", "pydefect, finite-size charge corrections, 25 runs: 2 to 3 s each on 4 vCPUs, summing to 59 s.", "Its runs, timed or not, include those on the perfect crystal, and any on an element, but not those behind its hull of competing phases."]}}